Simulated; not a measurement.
{"material": "Zr(0001) on TiN(001) (rock salt structure)", "family": "metal films on ceramics with which they would react", "design": {"metal": "Zr(0001)", "substrate": "TiN(001)"}, "interface": "Zr(0001) on TiN(001) (rock salt structure)", "metal_structure": "hcp", "model": "A clean film on a clean face, at 0 K. It is strained to a common cell with at least six of its atoms to a layer, and never to a smaller one or a multiple of that, even where the two lattices match, so it usually meets the face at many different sites. The work of adhesion is the work to part them, or twice the metal's surface energy if that is less. The contact angle follows from it by the Young–Dupré equation.", "method": "r²SCAN+rVV10 with PAW at 450 eV, in the DFT code. The learned potential PET-MAD searched for the face's reconstruction and the film's placing, and DFT relaxed the lowest that it found, with the ceramic's lower half held and the film's outer layers rigid. There is no dipole correction. The metal's surface energy is for the film's own strain, by r²SCAN+rVV10, with its own PAW datasets and a smooth cutoff centred on 300 eV. The crystal was strained in the plane as the film is, and its planes' spacing was relaxed. A slab of eight such planes, with one cell in the plane and so no room to reconstruct, was relaxed along its normal, and counted from that crystal. Left free, its planes had moved sideways by under 0.5 Å. With no strain that method gives 1.95 J/m², against 1.95 at 450 eV in the DFT code. Each material's crystal, the ceramic's surface energy and an insulator's band edges were calculated once beforehand, and aren't among this design's timed runs. The crystals and edges are from the DFT code, and a surface energy whose method isn't given above is from the DFT code.", "check_against_measurements": {"summary": "This method failed its check. On 45 pairs that would react, changes in the work of adhesion were 1.3 J/m² from those of liquid drops, mostly read at second hand, where 0.45 was allowed and predicting none gives 0.94. Under half of the large changes had the right sign. The drops' works were divided by 0.78, for temperature. A real drop lies on the products of its reaction, while this film lies on the unreacted crystal. The angle was not scored, and the height and any barrier are unchecked.", "properties": {}}, "caution": "Some of these results are doubtful; see the notes after them.", "work_of_adhesion_J_per_m2": 3.29, "work_to_part_J_per_m2": 3.29, "work_to_part_before_sides_relax_J_per_m2": 3.77, "work_to_part_by_PET_MAD_J_per_m2": 2.61, "given_back_as_sides_relax_J_per_m2": {"film": 0.35, "ceramic": 0.12}, "contact_angle_degrees": 41, "metal_surface_energy_J_per_m2": 1.88, "ceramic_surface_energy_mean_of_both_faces_J_per_m2": 1.86, "first_layer_above_highest_ceramic_atom_angstrom": 2.24, "first_layer_to_nearest_ceramic_atom": {"Zr–Ti": {"least_angstrom": 2.86, "mean_angstrom": 3.01, "film_atoms": 11, "film_atoms_near_the_least": 11, "near_means_within_angstrom": 0.35}, "Zr–N": {"least_angstrom": 2.27, "mean_angstrom": 2.29, "film_atoms": 11, "film_atoms_near_the_least": 11, "near_means_within_angstrom": 0.35}}, "in_the_top_angstrom_of_a_cell_of_the_bare_face": "1 N and 1 Ti", "area_angstrom2": 107.1, "film_principal_strains": [0.0669, 0.008], "angle_as_laid_between_film_shortest_in_plane_bond_and_face_shortest_repeat_degrees": 0.0, "k_mesh": [4, 2, 1], "structure_relaxed_by_PET_MAD": {"cell_angstrom": [[-5.975, 0.0, 0.0], [-2.988, -17.926, 0.0], [0.0, 0.0, 27.358]], "elements": ["Ti", "Ti", "Ti", "Ti", "Ti", "Ti", "Ti", "Ti", "Ti", "Ti", "Ti", "Ti", "N", "N", "N", "N", "N", "N", "N", "N", "N", "N", "N", "N", "Ti", "Ti", "Ti", "Ti", "Ti", "Ti", "Ti", "Ti", "Ti", "Ti", "Ti", "Ti", "N", "N", "N", "N", "N", "N", "N", "N", "N", "N", "N", "N", "Ti", "Ti", "Ti", "Ti", "Ti", "Ti", "Ti", "Ti", "Ti", "Ti", "Ti", "Ti", "N", "N", "N", "N", "N", "N", "N", "N", "N", "N", "N", "N", "Ti", "Ti", "Ti", "Ti", "Ti", "Ti", "Ti", "Ti", "Ti", "Ti", "Ti", "Ti", "N", "N", "N", "N", "N", "N", "N", "N", "N", "N", "N", "N", "Zr", "Zr", "Zr", "Zr", "Zr", "Zr", "Zr", "Zr", "Zr", "Zr", "Zr", "Zr", "Zr", "Zr", "Zr", "Zr", "Zr", "Zr", "Zr", "Zr", "Zr", "Zr", "Zr", "Zr", "Zr", "Zr", "Zr", "Zr", "Zr", "Zr", "Zr", "Zr", "Zr", "Zr", "Zr", "Zr", "Zr", "Zr", "Zr", "Zr", "Zr", "Zr", "Zr", "Zr"], "positions_angstrom": [[-4.482, -13.445, 5.66], [-4.482, -10.457, 5.66], [-4.482, -7.47, 5.66], [-4.482, -4.482, 5.66], [-4.482, -1.494, 5.66], [-7.469, -13.445, 5.66], [-7.469, -10.457, 5.66], [-1.494, -7.47, 5.66], [-1.494, -4.482, 5.66], [-1.494, -1.494, 5.66], [-4.482, -16.432, 5.66], [-7.469, -16.432, 5.66], [-5.976, -11.951, 5.5], [-5.976, -8.963, 5.5], [-5.976, -5.976, 5.5], [-5.976, -2.988, 5.5], [-0.0, -0.0, 5.5], [-2.988, -11.951, 5.5], [-2.988, -8.963, 5.5], [-2.988, -5.976, 5.5], [-2.988, -2.988, 5.5], [-2.988, -0.0, 5.5], [-5.976, -14.938, 5.5], [-2.988, -14.938, 5.5], [-5.975, -14.938, 7.657], [-5.975, -11.95, 7.657], [-5.975, -8.963, 7.657], [-5.975, -5.975, 7.657], [-5.975, -2.988, 7.657], [-2.988, -14.938, 7.657], [-2.988, -11.95, 7.657], [-2.988, -8.963, 7.657], [-2.988, -5.975, 7.657], [-2.988, -2.988, 7.657], [-2.988, 0.0, 7.657], [0.0, 0.0, 7.657], [-4.482, -13.444, 7.657], [-4.482, -10.457, 7.657], [-4.482, -7.469, 7.657], [-4.482, -4.482, 7.657], [-4.482, -1.494, 7.657], [-7.469, -13.444, 7.657], [-7.469, -10.457, 7.657], [-1.494, -7.469, 7.657], [-1.494, -4.482, 7.657], [-1.494, -1.494, 7.657], [-4.482, -16.432, 7.657], [-7.469, -16.432, 7.657], [-4.48, -13.442, 9.717], [-4.483, -10.461, 9.777], [-4.483, -7.474, 9.795], [-4.482, -4.481, 9.796], [-4.483, -1.489, 9.793], [-7.468, -13.442, 9.771], [-7.471, -10.447, 9.777], [-1.495, -7.468, 9.794], [-1.494, -4.477, 9.796], [-1.495, -1.483, 9.795], [-4.484, -16.421, 9.778], [-7.472, -16.434, 9.78], [-5.979, -11.948, 9.758], [-5.973, -8.966, 9.794], [-5.974, -5.977, 9.8], [-5.974, -2.983, 9.8], [-0.0, 0.006, 9.796], [-2.98, -11.948, 9.769], [-2.988, -8.966, 9.794], [-2.986, -5.977, 9.8], [-2.986, -2.984, 9.8], [-2.986, 0.005, 9.794], [-5.979, -14.938, 9.761], [-2.981, -14.939, 9.773], [-5.967, -14.91, 11.802], [-5.968, -11.971, 11.796], [-5.968, -8.991, 11.871], [-5.97, -5.977, 11.876], [-5.975, -2.959, 11.879], [-2.993, -14.885, 11.82], [-2.988, -11.993, 11.814], [-3.001, -9.01, 11.873], [-2.988, -5.997, 11.878], [-2.982, -2.98, 11.875], [-2.982, 0.034, 11.871], [-0.014, 0.055, 11.875], [-4.48, -13.439, 11.854], [-4.482, -10.515, 11.904], [-4.481, -7.505, 11.917], [-4.478, -4.489, 11.912], [-4.48, -1.476, 11.904], [-7.458, -13.441, 11.921], [-7.471, -10.474, 11.883], [-1.493, -7.483, 11.904], [-1.491, -4.471, 11.911], [-1.494, -1.454, 11.917], [-4.483, -16.368, 11.908], [-7.472, -16.409, 11.885], [-7.491, -10.482, 14.151], [-10.476, -7.654, 14.214], [-7.468, -7.462, 14.184], [-7.281, -13.438, 14.196], [-10.53, -10.886, 14.197], [-7.491, -16.399, 14.151], [-10.537, -16.031, 14.206], [-13.441, -19.424, 14.187], [-10.473, -19.249, 14.213], [-13.441, -22.468, 14.204], [-10.453, -22.347, 14.204], [-9.123, -9.962, 16.754], [-6.118, -8.763, 16.728], [-9.047, -6.648, 16.757], [-9.287, -13.447, 16.586], [-6.272, -11.855, 16.806], [-9.112, -16.933, 16.76], [-12.25, -15.035, 16.804], [-9.046, -20.246, 16.761], [-12.083, -18.124, 16.72], [-9.048, -23.5, 16.742], [-12.036, -21.321, 16.74], [-7.304, -10.186, 19.289], [-10.292, -8.556, 19.289], [-7.304, -6.926, 19.289], [-7.304, -13.445, 19.289], [-10.292, -11.815, 19.289], [-7.304, -16.704, 19.289], [-10.292, -15.074, 19.289], [-13.279, -19.963, 19.289], [-10.292, -18.334, 19.289], [-13.279, -23.222, 19.289], [-10.292, -21.593, 19.289], [-9.296, -10.186, 21.858], [-6.308, -8.556, 21.858], [-9.296, -6.926, 21.858], [-9.296, -13.445, 21.858], [-6.308, -11.815, 21.858], [-9.296, -16.704, 21.858], [-12.283, -15.074, 21.858], [-9.296, -19.963, 21.858], [-12.283, -18.334, 21.858], [-9.296, -23.222, 21.858], [-12.283, -21.593, 21.858]]}, "structure_relaxed_by_DFT": {"cell_angstrom": [[-5.975, 0.0, 0.0], [-2.988, -17.926, 0.0], [0.0, 0.0, 27.358]], "elements": ["Ti", "Ti", "Ti", "Ti", "Ti", "Ti", "Ti", "Ti", "Ti", "Ti", "Ti", "Ti", "N", "N", "N", "N", "N", "N", "N", "N", "N", "N", "N", "N", "Ti", "Ti", "Ti", "Ti", "Ti", "Ti", "Ti", "Ti", "Ti", "Ti", "Ti", "Ti", "N", "N", "N", "N", "N", "N", "N", "N", "N", "N", "N", "N", "Ti", "Ti", "Ti", "Ti", "Ti", "Ti", "Ti", "Ti", "Ti", "Ti", "Ti", "Ti", "N", "N", "N", "N", "N", "N", "N", "N", "N", "N", "N", "N", "Ti", "Ti", "Ti", "Ti", "Ti", "Ti", "Ti", "Ti", "Ti", "Ti", "Ti", "Ti", "N", "N", "N", "N", "N", "N", "N", "N", "N", "N", "N", "N", "Zr", "Zr", "Zr", "Zr", "Zr", "Zr", "Zr", "Zr", "Zr", "Zr", "Zr", "Zr", "Zr", "Zr", "Zr", "Zr", "Zr", "Zr", "Zr", "Zr", "Zr", "Zr", "Zr", "Zr", "Zr", "Zr", "Zr", "Zr", "Zr", "Zr", "Zr", "Zr", "Zr", "Zr", "Zr", "Zr", "Zr", "Zr", "Zr", "Zr", "Zr", "Zr", "Zr", "Zr"], "positions_angstrom": [[-4.482, -13.445, 5.66], [-4.482, -10.457, 5.66], [-4.482, -7.47, 5.66], [-4.482, -4.482, 5.66], [-4.482, -1.494, 5.66], [-7.469, -13.445, 5.66], [-7.469, -10.457, 5.66], [-1.494, -7.47, 5.66], [-1.494, -4.482, 5.66], [-1.494, -1.494, 5.66], [-4.482, -16.432, 5.66], [-7.469, -16.432, 5.66], [-5.976, -11.951, 5.5], [-5.976, -8.963, 5.5], [-5.976, -5.976, 5.5], [-5.976, -2.988, 5.5], [-0.0, -0.0, 5.5], [-2.988, -11.951, 5.5], [-2.988, -8.963, 5.5], [-2.988, -5.976, 5.5], [-2.988, -2.988, 5.5], [-2.988, -0.0, 5.5], [-5.976, -14.938, 5.5], [-2.988, -14.938, 5.5], [-5.975, -14.938, 7.657], [-5.975, -11.95, 7.657], [-5.975, -8.963, 7.657], [-5.975, -5.975, 7.657], [-5.975, -2.988, 7.657], [-2.988, -14.938, 7.657], [-2.988, -11.95, 7.657], [-2.988, -8.963, 7.657], [-2.988, -5.975, 7.657], [-2.988, -2.988, 7.657], [-2.988, 0.0, 7.657], [0.0, 0.0, 7.657], [-4.482, -13.444, 7.657], [-4.482, -10.457, 7.657], [-4.482, -7.469, 7.657], [-4.482, -4.482, 7.657], [-4.482, -1.494, 7.657], [-7.469, -13.444, 7.657], [-7.469, -10.457, 7.657], [-1.494, -7.469, 7.657], [-1.494, -4.482, 7.657], [-1.494, -1.494, 7.657], [-4.482, -16.432, 7.657], [-7.469, -16.432, 7.657], [-4.481, -13.444, 9.734], [-4.482, -10.468, 9.804], [-4.481, -7.487, 9.821], [-4.479, -4.487, 9.812], [-4.481, -1.491, 9.806], [-7.469, -13.445, 9.755], [-7.472, -10.447, 9.771], [-1.494, -7.473, 9.806], [-1.491, -4.476, 9.813], [-1.493, -1.476, 9.821], [-4.481, -16.42, 9.804], [-7.471, -16.443, 9.771], [-5.977, -11.95, 9.754], [-5.976, -8.969, 9.795], [-5.974, -5.978, 9.803], [-5.974, -2.983, 9.802], [0.0, 0.007, 9.795], [-2.987, -11.952, 9.76], [-2.988, -8.969, 9.794], [-2.986, -5.98, 9.802], [-2.986, -2.984, 9.803], [-2.988, 0.006, 9.796], [-5.977, -14.939, 9.754], [-2.987, -14.936, 9.76], [-5.989, -14.904, 11.777], [-5.991, -11.986, 11.777], [-5.97, -9.007, 11.863], [-5.968, -5.98, 11.864], [-5.972, -2.96, 11.864], [-2.977, -14.895, 11.786], [-2.979, -11.994, 11.786], [-2.99, -9.012, 11.854], [-2.984, -6.002, 11.864], [-2.98, -2.983, 11.864], [-2.98, 0.043, 11.864], [-0.002, 0.05, 11.854], [-4.481, -13.443, 11.919], [-4.489, -10.54, 11.917], [-4.485, -7.539, 11.941], [-4.48, -4.515, 11.93], [-4.483, -1.499, 11.918], [-7.468, -13.446, 11.918], [-7.478, -10.468, 11.898], [-1.497, -7.464, 11.918], [-1.492, -4.447, 11.93], [-1.496, -1.423, 11.941], [-4.487, -16.348, 11.916], [-7.476, -16.421, 11.896], [-7.497, -10.393, 14.164], [-10.486, -7.889, 14.217], [-7.478, -7.314, 14.183], [-7.391, -13.454, 14.183], [-10.536, -11.259, 14.147], [-7.493, -16.505, 14.162], [-10.533, -15.624, 14.147], [-13.452, -19.578, 14.181], [-10.484, -18.996, 14.22], [-13.446, -22.656, 14.205], [-10.458, -22.159, 14.205], [-9.241, -10.073, 16.668], [-6.286, -8.707, 16.697], [-9.203, -6.742, 16.701], [-9.323, -13.447, 16.578], [-6.335, -11.859, 16.734], [-9.245, -16.832, 16.663], [-12.315, -15.037, 16.738], [-9.2, -20.157, 16.701], [-12.265, -18.19, 16.7], [-9.208, -23.417, 16.702], [-12.192, -21.406, 16.703], [-7.403, -10.189, 19.2], [-10.391, -8.56, 19.2], [-7.403, -6.93, 19.2], [-7.403, -13.449, 19.2], [-10.391, -11.819, 19.2], [-7.403, -16.708, 19.2], [-10.391, -15.078, 19.2], [-13.378, -19.967, 19.2], [-10.391, -18.338, 19.2], [-13.378, -23.226, 19.2], [-10.391, -21.597, 19.2], [-9.395, -10.19, 21.769], [-6.407, -8.56, 21.769], [-9.395, -6.93, 21.769], [-9.395, -13.449, 21.769], [-6.407, -11.819, 21.769], [-9.395, -16.708, 21.769], [-12.383, -15.078, 21.769], [-9.395, -19.967, 21.769], [-12.383, -18.338, 21.769], [-9.395, -23.226, 21.769], [-12.383, -21.597, 21.769]]}, "notes_on_the_results": {"warnings": ["To fit the cell, the film's area is enlarged by over 5%. The metal's surface energy is that strained film's. The comparison with measurements used unstrained ones, so it doesn't test this one.", "The work to part, the contact angle and any cap on the work of adhesion are the strained film's too. A thick film or a drop would shed the strain, and its values would need a less strained cell.", "By PET-MAD's energies of known phases, these two would react, by 0.13 eV an atom. This is their contact before any new phase has grown."]}, "run_times": ["search of a film's placings with PET-MAD (140 atoms): 68 s on 16 vCPUs (Intel Xeon).", "r²SCAN+rVV10 relaxation of a slab, 5 runs (44 to 140 atoms): 78 to 1,520 s each on 16 vCPUs (AMD EPYC, Intel Xeon).", "r²SCAN+rVV10 relaxation of a metal's crystal and slab, 4 runs (8 atoms): 16 to 39 s each on 16 vCPUs (AMD EPYC, Intel Xeon)."]}